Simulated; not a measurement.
{"formula": "Ti4MoCo5", "space_group": "P4/mmm", "property": "magnetic moments under pressure", "method": {"name": "r²SCAN, from cells of slightly less and more volume with the shape and atoms relaxed, at 0 K", "program": "dft", "known_error": "In our tests of r²SCAN on three strongly magnetic metals, the net moment's fall with pressure was within 12% of the measured one in two of them, but three times too small in YFe₂, and in 29 crystals whose d ln m/d ln V was 1 or more, another meta-GGA found no magnetic order in half, and typically differed by a factor of two in the rest."}, "notes": ["The remaining notes are on the crystal's structure and ground state.", "r²SCAN puts the magnetic metals Cr, Fe and Co too low in energy beside many of their compounds, so one that has been made can seem unstable, most of all where that element is among its competing phases.", "r²SCAN can give a metal moments that are too large, or that the real one lacks, and can choose the wrong order."], "structure": {"cell": {"a": 2.996, "c": 14.894}, "sites": [["Ti", "2g", 0, 0, 0.2001], ["Ti", "2g", 0, 0, 0.3999], ["Mo", "1a", 0, 0, 0], ["Co", "1d", 0.5, 0.5, 0.5], ["Co", "2h", 0.5, 0.5, 0.1006], ["Co", "2h", 0.5, 0.5, 0.299]], "relaxed_in": "r²SCAN", "starting_structure": "a calculated one from the Alexandria database"}, "values": {"log_moment_slope_with_log_volume": 1.69, "hydrostatic_bulk_modulus_GPa": 173}, "ground_state": {"method": "r²SCAN", "program": "dft", "energy_above_hull_meV_per_atom": 32, "magnetic_order": "ferromagnetic"}, "notes_on_the_results": {"notes": ["With 2% less and more volume (steps of 0.02 in ln V), and the shape and atoms relaxed, in the same magnetic order, the pressure changes by +3.60 and −3.31 GPa, which is a bulk modulus of 173 GPa. Each 1% of volume changes a by 0.34% and c by 0.32%.", "The integral of the spin density's size, which is 1.02 μB per atom, changes by −3.38% when squeezed and by +3.39% when stretched, so d ln m/d ln V is 1.69. The net moment changes by −0.028 and +0.021 μB per formula unit."]}, "run_times": {"this_property": ["r²SCAN relaxation in a fixed cell, 5 runs (10 atoms, 676 k-points, spin-polarised): from 21 s (1 step) to 45 s (3 steps) on 16 vCPUs (Intel Xeon), summing to 2.9 min."]}}